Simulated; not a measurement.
{"formula": "LiZnN", "space_group": "F-43m", "property": "lattice thermal conductivity", "of": {"temperature_K": 600}, "method": {"name": "the phonons' Boltzmann equation with three-phonon, four-phonon and isotope scattering, and wave-like tunnelling between branches, on forces from r²SCAN", "program": "The DFT code, phono3py 4.13 and FourPhonon 1.3, with our own scripts for the force constants", "known_error": "In our test of r²SCAN near 300 K on 7 crystals with such strongly damped phonons, it was typically a factor of 1.4 from the measured value, and mostly too low."}, "notes": ["The conductivity is a mean over directions, for the perfect lattice as it is at 0 K, whether or not that survives to this temperature.", "The force constants were fitted to the forces in 78 randomly displaced supercells, with Born charges found by perturbation theory with r²SCAN.", "The strongest bonds set the cubic forces' share, which says little of a loosely held atom.", "The carriers' medians are weighted by the heat that each mode carries, and that of the free path needn't be the product of the other two. These medians follow whichever modes still carry the heat, so more scattering can raise them.", "Branches are counted from the lowest at each wavevector.", "The phonons' mesh has 4,913 wavevectors, and a listed mode's share of the heat is that of all its equivalent wavevectors together. The modes nearest Γ also stand for the longer waves that the mesh misses, so their shares, and those of the lowest frequencies, depend on the mesh. The four-phonon rates are sampled at random, so the lifetime and share of a mode that is scattered mostly that way can be far off.", "Tunnelling between branches is in the conductivity, and is left out of the shares of the heat and of the medians.", "Wavevectors q are in the reciprocal axes of the conventional cell."], "caution": "Some of these results are doubtful; see the notes after them.", "values": {"conductivity_W_per_m_K": 6.5, "isotopically_pure_conductivity_W_per_m_K": 6.9, "conductivity_in_100_nm_grains_W_per_m_K": 5.6, "frequency_below_which_heat_is_carried_in_100_nm_grains_cm-1": {"50%": 132, "90%": 407}, "percent_of_heat_by_the_lowest_three_branches_in_100_nm_grains": 88, "lattice_thermal_diffusivity_mm2_per_s": 1.6, "isochoric_heat_capacity_MJ_per_m3_K": 4.01, "heat_carriers": {"median_free_path_nm": 11, "median_speed_km_per_s": 3.5, "median_lifetime_ps": 3.3, "percent_of_heat_capacity_that_carries_half_the_heat": 2.1}, "frequency_below_which_heat_is_carried_cm-1": {"50%": 127, "90%": 380}, "percent_of_heat_by_frequency_cm-1": {"0 to 50": 11, "50 to 100": 22, "100 to 150": 37, "150 to 200": 20, "200 to 250": 1, "250 to 300": 0, "300 to 350": 0, "350 to 400": 1, "400 to 450": 5, "over 450": 4}, "percent_of_heat_by_branch": {"1": 20, "2": 30, "3": 40, "4": 2, "5": 4, "6": 2, "7 to 9": 2}, "modes_that_carry_the_most_heat": [{"branch": 3, "at": "q = (1/17, 1/17, 1/17)", "equivalent_wavevectors": 8, "frequency_cm-1": 47, "speed_km_per_s": 6.7, "lifetime_ps": 12, "percent_of_heat": 3.7}, {"branch": 3, "at": "q = (3/17, 1/17, 1/17)", "equivalent_wavevectors": 24, "frequency_cm-1": 95, "speed_km_per_s": 6.6, "lifetime_ps": 5.4, "percent_of_heat": 3.6}, {"branch": 1, "at": "q = (1/17, 1/17, 1/17)", "equivalent_wavevectors": 8, "frequency_cm-1": 33, "speed_km_per_s": 4.6, "lifetime_ps": 17, "percent_of_heat": 2.5}, {"branch": 2, "at": "q = (1/17, 1/17, 1/17)", "equivalent_wavevectors": 8, "frequency_cm-1": 33, "speed_km_per_s": 4.6, "lifetime_ps": 17, "percent_of_heat": 2.5}, {"branch": 3, "at": "q = (2/17, 0, 0)", "equivalent_wavevectors": 6, "frequency_cm-1": 62, "speed_km_per_s": 7.4, "lifetime_ps": 8.8, "percent_of_heat": 2.4}, {"branch": 3, "at": "q = (5/17, 3/17, 1/17)", "equivalent_wavevectors": 48, "frequency_cm-1": 151, "speed_km_per_s": 4.6, "lifetime_ps": 4.0, "percent_of_heat": 2.2}, {"branch": 3, "at": "q = (5/17, 1/17, 1/17)", "equivalent_wavevectors": 24, "frequency_cm-1": 142, "speed_km_per_s": 5.2, "lifetime_ps": 5.8, "percent_of_heat": 2.0}, {"branch": 3, "at": "q = (4/17, 2/17, 0)", "equivalent_wavevectors": 24, "frequency_cm-1": 123, "speed_km_per_s": 5.8, "lifetime_ps": 4.3, "percent_of_heat": 1.9}], "heat_capacity_weighted_anharmonic_linewidth_percent_of_frequency": 5.6, "cubic_forces_at_classical_thermal_displacements_percent_of_harmonic": 29, "four_phonon_percent_of_heat_carrying_phonons_scattering": 28, "tunnelling_percent_of_conductivity": 7}, "structure": {"cell": {"a": 4.863}, "sites": [["Li", "4a", 0, 0, 0], ["Zn", "4b", 0.5, 0.5, 0.5], ["N", "4c", 0.25, 0.25, 0.25]], "relaxed_in": "r²SCAN", "starting_structure": "a measured one from the Crystallography Open Database"}, "ground_state": {"method": "r²SCAN", "program": "dft", "energy_above_hull_meV_per_atom": 0, "magnetic_order": "none"}, "notes_on_the_results": {"notes": ["The conductivity would be 45% higher without four-phonon scattering, and 2% lower in the relaxation-time approximation.", "Our own correction for the longest sound waves, which phono3py's mesh samples poorly, gives 6% of the conductivity.", "The grains' walls are taken to scatter every phonon. The conductivity in grains includes 0.44 W/(m K) of tunnelling, which was calculated again with the walls' scattering added to the modes' widths.", "Tunnelling isn't calculated again for the mean values without four-phonon scattering and with one isotope of each element, but is held at 0.44 W/(m K).", "By the fitted force constants, the lowest optical mode at Γ is 344 cm⁻¹, with 69% of its kinetic energy on N and 23% on Zn; and the lowest mode of the waves that double the cell, at X, is 117 cm⁻¹, moving the atoms mostly across the wavevector, with 92% of its kinetic energy on Zn. A mode can be low because its atoms are heavy, so these shares needn't show which atom is held most loosely.", "At 600 K its phonons are strongly damped. Heat then also shifts their frequencies, which is left out, and can change the value by a third or more.", "A separate calculation of its harmonic spectrum, by frozen waves, found no imaginary mode at its own wavevectors.", "The remaining notes are on the crystal's structure and ground state.", "Learned potentials relaxed some other structures of this formula and put them higher, and DFT didn't calculate them, so one may still be lower.", "At its size, the gap in r²SCAN is typically 20 to 40% too narrow, by our tests, and can be under half the real one."]}, "run_times": {"this_property": ["Drawing of randomly displaced supercells: 1 s on 4 vCPUs (AMD EPYC).", "r²SCAN single point, 78 runs: from 6 s (21 atoms, 25 k-points) to 17 s (30 atoms, 30 k-points) on 4 vCPUs (AMD EPYC), summing to 13 min.", "r²SCAN single point, 4 runs (30 atoms): from 7 s (48 k-points) to 10 s (60 k-points) on 16 vCPUs (AMD EPYC), summing to 34 s.", "r²SCAN DFPT permittivity and Born charges with their ground state (3 atoms, 9×9×9 k-mesh, 14×14×14 k-mesh for the density and further k-points of its own for the field's response): 11 s on 4 vCPUs (AMD EPYC).", "phono3py and FourPhonon, phonon Boltzmann transport with three-phonon scattering and randomly sampled four-phonon processes, after a fit of force constants to given forces (3 atoms, 4,913 three-phonon q-points): 80 s on 16 vCPUs (AMD EPYC).", "Together these used 84 vCPU-minutes."]}}